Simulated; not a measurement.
{"formula": "CaC2O4", "space_group": "Pmna", "property": "point defect", "of": {"defect": "C vacancy", "site": ["C", "4h", 0, 0.4335, 0.9307]}, "method": {"name": "HSE06 supercell at one k-point, with the atoms held where r²SCAN left them after a search in PBEsol, and corrected for its size", "program": "VASP 6.6.1, with our DFT code for the band gap and the permittivities, and pydefect 0.10.1 for the correction"}, "notes": ["Each charge's spin was chosen at a k-point that splits degenerate levels, and in PBEsol unless another came close there, so a higher one may be the true one. Only the nearest neighbours are listed, so longer bonds may be left out.", "The remaining notes are on the crystal's structure and ground state.", "The gap in r²SCAN is typically 20 to 30% too narrow, by our tests."], "caution": "Some of these results are doubtful; see the notes after them.", "structure": {"cell": {"a": 7.375, "b": 6.198, "c": 9.56}, "sites": [["Ca", "4h", 0, 0.0911, 0.1797], ["C", "4e", 0.3943, 0, 0], ["C", "4h", 0, 0.4335, 0.9307], ["O", "4h", 0, 0.2311, 0.9459], ["O", "4h", 0, 0.4667, 0.182], ["O", "8i", 0.1815, 0.0502, 0.3872]], "relaxed_in": "r²SCAN", "starting_structure": "a calculated one from the Materials Project"}, "values": {"host_band_gap_eV": 4.93, "stable_charges": [2, 1, 0, -1], "transition_levels": [{"charges": "+2/+1", "above_valence_band_eV": 0.01, "below_conduction_band_eV": 4.92}, {"charges": "+1/0", "above_valence_band_eV": 1.17, "below_conduction_band_eV": 3.76}, {"charges": "0/-1", "above_valence_band_eV": 4.11, "below_conduction_band_eV": 0.82}]}, "ground_state": {"method": "r²SCAN", "program": "our DFT code", "energy_above_hull_meV_per_atom": 70, "magnetic_order": "none"}, "notes_on_the_results": {"notes": ["Charges from +2 to −2 were calculated, in a supercell of 56 atoms whose images lie 9.6 Å apart. There, at one mean-value k-point, away from Γ, VASP relaxed 19 defect structures with PBEsol, and then, with r²SCAN, the best at each charge that the defect held. A relaxation stops, often at its first step in the second functional, once it is predicted to gain under 4 meV more in the first or 8 meV in the second, and that gain is counted. One that runs out of steps may have up to 50 meV left. The size correction (after Kumagai and Oba) uses a static permittivity of 4.1 to 4.5 by axis. Of three sites it is on the one that is lowest at a charge of 0, by 0.25 and 0.25 eV in PBEsol. Its other charges were started only there, and on another site its levels may differ. Of the four sites that C has, only three were calculated.", "VASP then ran HSE06 on five of the defect's structures and on the perfect cell, with the atoms held. Those are the states that were stable in r²SCAN or might become so, and the hybrid hasn't tested any other charge. The valence-band top is the perfect cell's highest level, moved by r²SCAN's step from its k-point to the true top, and the gap of 4.9 eV is HSE06's by our DFT code.", "As the Fermi level rises through the gap, the defect's charge goes from +2 to +1, then 0, then −1. (+2/+1) lies 0.01 eV above the valence-band top and 4.92 eV below the conduction-band bottom. (+1/0) lies 1.17 eV above the valence-band top and 3.76 eV below the conduction-band bottom. (0/−1) lies 4.11 eV above the valence-band top and 0.82 eV below the conduction-band bottom.", "Counting from the valence-band top, the study from r²SCAN's energies, in the same gap, has (+1/0) at 1.15 eV; (0/−1) at 3.92 eV.", "At a charge of 0, one O atom nearby moves 1.2 Å, into the empty site, and then has 1 C at 1.36 Å and 1 O at 1.44 Å. At a charge of −1, with one unpaired electron and 91% of the atoms' spin on one O, one O atom nearby moves 1.3 Å, and then has 1 C at 1.29 Å, while one other O atom moves 0.7 Å. At a charge of +1, with one unpaired electron and 93% of the atoms' spin on two O, one O atom nearby moves 1.2 Å, into the empty site, and then has 1 O at 1.32 Å and 1 C at 1.53 Å. At a charge of +2, with two unpaired electrons and 99% of the atoms' spin on two O, one O atom nearby moves 1.1 Å, and then has 1 O at 1.22 Å.", "At a charge of +1, HSE06 leaves a force of 0.9 eV/Å, net of any in the perfect cell, on an atom, so that state might gain up to some tenths of an eV by relaxing.", "That near the valence-band top, and at so high a charge, (+2/+1) may not lie in the gap at all, given the error of the correction for the cell's size.", "In the study in r²SCAN, the last hole at a charge of +2 and +1 is bound hardly more deeply, if at all, than one that traps itself in the perfect crystal, which gains 1.29 eV with its self-interaction avoided. So it may belong or pass to the host, and those charges may not be stable. In the study in r²SCAN, the last electron at a charge of −1 is bound hardly more deeply, if at all, than one that traps itself in the perfect crystal, which gains perhaps 1.24 eV with its self-interaction avoided. So it may belong or pass to the host, and that charge may not be stable. HSE06 often makes so wide a gap too narrow, by a few tenths of an eV or, in the widest, by over 2 eV, so levels may lie further from one edge or both than is given, and one just inside the true gap may be missed.", "The remaining notes are on the crystal's structure and ground state.", "The crystal's relaxation began in space group P2/m with 28 atoms in the primitive cell, and ended within 0.03 Å of the higher symmetry of space group Pmna.", "Learned potentials relaxed some other structures of this formula and put them higher, and DFT didn't calculate them, so one may still be lower."], "on_the_method": {"known_error": "This sort of defect wasn't checked systematically, but donors' levels deeper than 0.1 eV were 0.3 eV from measured ones on average, and anion vacancies' 0.5 eV."}}, "run_times": {"this_property": ["Our DFT code, r²SCAN single point (28 atoms, 24 k-points): 14 s on 4 vCPUs (AMD EPYC).", "Our DFT code, r²SCAN single point (28 atoms, 90 k-points): 12 s on 16 vCPUs (AMD EPYC).", "Our DFT code, HSE06 single point with band energies (28 atoms, 12 k-points, bands at 1 k-point): 77 s on 16 vCPUs (AMD EPYC).", "Our DFT code, r²SCAN single point with band energies (28 atoms, 54 k-points, bands at 4 k-points): 9 s on 16 vCPUs (AMD EPYC).", "Our DFT code, r²SCAN DFPT Γ-point phonons, permittivity and Born charges with their ground state (28 atoms, 24 k-points): 17 min on 16 vCPUs (AMD EPYC).", "pydefect, finite-size charge corrections, 21 runs: 2 to 4 s each on 4 vCPUs (AMD EPYC), summing to 56 s.", "Its runs, timed or not, include those on the perfect crystal, and the semilocal search for the defect's structures."]}}